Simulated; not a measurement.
{"formula": "Sn3O4", "space_group": "P4_2/mbc", "property": "doping limits", "method": {"name": "r²SCAN supercells of the charged native defects, at one k-point, corrected for their size, and set against HSE06's band edges", "program": "VASP 6.6.1, with our DFT code for the band edges and the permittivity, and pydefect 0.10.1 for the correction", "known_error": "Where two crystals' limits differed by 0.75 eV or more, the one with the lower value had reached the higher measured carrier density in 26 of 26 p-type pairs, mostly against three oxides, and 36 of 47 n-type ones, and in wide gaps the limits can be too hopeful by 0.7 eV or more."}, "notes": ["The limits are from vacancies of Sn and O; interstitial Sn and O; the antisites Sn on O and O on Sn. Net charges are in brackets, with any spin. The elements' usual charges are no guide here, so each is taken with its electrons paired at growing charges of both signs, up to one that is too great for it, and beyond 4 only as far as its ions' full charges lead. Unpaired electrons are tried where one of those states has a level for them. A listed state needn't be the defect's stable one anywhere in the gap, and at a high charge may include carriers that the host traps beside it. A defect that rebuilds its bonds in a way that wasn't calculated may cost less, which would make a limit too hopeful. The supercell has 56 atoms, and its images lie 10.7 Å apart. There, at one mean-value k-point, away from Γ, VASP relaxed 122 defect structures with PBEsol, and then, with r²SCAN, each defect's best at each charge that it held. A relaxation stops, often at its first step in the second functional, once it is predicted to gain under 4 meV more in the first or 8 meV in the second, and that gain is counted. One that runs out of steps may have up to 50 meV left. The size correction (after Kumagai and Oba) uses a static permittivity of 11.0 to 14.0 by axis.", "A limit is the Fermi level at which the first of these native defects costs nothing, and says nothing of whether a dopant dissolves or is shallow.", "The remaining notes are on the crystal's structure and ground state.", "The gap in r²SCAN is typically 20 to 30% too narrow, by our tests."], "caution": "Some of these results are doubtful; see the notes after them.", "values": {"host_band_gap_eV": 2.35, "p_type_limit_above_valence_band_eV": -0.08, "n_type_limit_below_conduction_band_eV": 0.09, "growth_for_these_limits": "the only one that competing phases leave", "are_only_lower_bounds": true}, "structure": {"cell": {"a": 8.678, "c": 6.222}, "sites": [["Sn", "4d", 0, 0.5, 0.25], ["Sn", "8h", 0.1482, 0.1657, 0], ["O", "8g", 0.3314, 0.8314, 0.25], ["O", "8h", 0.1002, 0.6246, 0]], "relaxed_in": "r²SCAN", "starting_structure": "a guess, made by putting other elements into another crystal's structure, and relaxing or resizing it with learned potentials"}, "ground_state": {"method": "r²SCAN", "program": "our DFT code", "energy_above_hull_meV_per_atom": 38, "magnetic_order": "none"}, "notes_on_the_results": {"notes": ["Aligned by the mean electrostatic potential, HSE06's valence-band top lies 0.31 eV below r²SCAN's, and its conduction-band bottom 0.21 eV above r²SCAN's, whose gap is 1.84 eV with the supercell's settings. These values leave out spin–orbit coupling, which hardly changes the ground state's gap. The chemical potentials are bounded by the crystal's competing phases, calculated in our DFT code with r²SCAN at 0 K, and by O₂ at 1000 K and 1 bar, with free energies from CODATA and the NIST-JANAF tables. Any lower form of its own formula is ignored. These energies put the crystal 38 meV per atom above its competing phases of other formulas, so it is taken as level with them, which narrows the chemical potentials' range or fixes them.", "p-type limit: −0.08 eV, counted from the valence-band top into the gap, and so inside the band. Only with the Fermi level there would the O vacancy (2+) cost nothing. By HSE06's edges that is too near the edge to tell whether p-type doping is hindered. This is with chemical potentials, counted from the elements at 0 K, of 0.00 eV for Sn and −2.80 eV for O, in equilibrium with elemental Sn and solid SnO₂ from the Materials Project.", "In that growth, with the Fermi level at the valence-band top, the formation energies, in the order in which the donors would pin it, are 0.15 eV for the O vacancy (2+), 0.55 eV for interstitial Sn (4+), 0.32 eV for interstitial O (2+), 0.83 eV for Sn on O (5+, spin 1/2), 0.56 eV for the O vacancy (3+, spin 1/2), 0.62 eV for interstitial Sn (3+, spin 1/2), 0.53 eV for interstitial Sn (2+), 1.07 eV for Sn on O (4+), 1.24 eV for the O vacancy (4+), 1.89 eV for Sn on O (6+), 1.41 eV for Sn on O (3+, spin 1/2), 0.69 eV for the O vacancy (+, spin 1/2), 1.49 eV for Sn on O (2+), 1.29 eV for interstitial O (+, spin 1/2), 1.98 eV for interstitial Sn (+, spin 1/2) and 2.37 eV for Sn on O (+, spin 1/2). Where a defect costs more at a greater charge, by these energies it never takes that charge with the Fermi level in the gap. Around the O vacancy (2+), its 3 nearest Sn (at first 2.07 to 2.13 Å away) move by up to 0.3 Å outwards and 0.2 Å inwards.", "n-type limit: 0.09 eV, counted from the conduction-band bottom into the gap. With the Fermi level there, the Sn vacancy (4−) costs nothing. By HSE06's edges that is too near the edge to tell whether n-type doping is hindered. This is in the same growth.", "In that growth, with the Fermi level at the conduction-band bottom, the formation energies, in the order in which the acceptors would pin it, are −0.35 eV for the Sn vacancy (4−), −0.11 eV for the Sn vacancy (2−), 0.93 eV for O on Sn (4−), 0.53 eV for interstitial O (2−), 1.66 eV for O on Sn (6−), 0.85 eV for the Sn vacancy (3−, spin 1/2), 0.66 eV for the O vacancy (2−), 1.84 eV for O on Sn (5−, spin 1/2), 1.41 eV for the O vacancy (3−, spin 1/2), 1.65 eV for O on Sn (3−, spin 1/2), 2.43 eV for the O vacancy (4−), 3.77 eV for Sn on O (4−), 3.13 eV for Sn on O (3−, spin 1/2), 2.21 eV for O on Sn (2−), 1.14 eV for the O vacancy (−, spin 1/2), 2.54 eV for Sn on O (2−), 1.38 eV for interstitial O (−, spin 1/2), 2.89 eV for interstitial Sn (2−), 2.71 eV for Sn on O (−, spin 1/2), 3.03 eV for interstitial Sn (−, spin 1/2) and 3.63 eV for O on Sn (−, spin 1/2). Where a defect costs more at a greater charge, by these energies it never takes that charge with the Fermi level in the gap. Around the Sn vacancy (4−), its 6 nearest O (at first 2.08 Å away) move by 0.1 to 0.4 Å outwards.", "The Sn vacancy (2+), the Sn vacancy (+), interstitial O (4+), interstitial O (3+), O on Sn (2+) and O on Sn (+) are left out, since each doesn't hold that charge here, and takes electrons from the valence band or from distant atoms. Interstitial Sn (4−), interstitial Sn (3−), interstitial O (4−) and interstitial O (3−) are left out, since each doesn't hold that charge here, and gives electrons to the conduction band or to distant atoms. Whether a defect holds a charge was tested only in PBEsol or r²SCAN, so a state that is left out might be held with the Fermi level between r²SCAN's band edge and HSE06's. Both limits lie beyond r²SCAN's own band edges, so such a state could pin the Fermi level sooner. A hole or an electron in a wide orbital that is made of a band's own states is taken to move with that band's edge from r²SCAN to HSE06. The formation energies above include that change, which is 0.61 eV for the O vacancy (4+), 0.31 eV for the O vacancy (3+, spin 1/2), 0.61 eV for Sn on O (6+), 0.31 eV for Sn on O (5+, spin 1/2), 0.31 eV for the Sn vacancy (3−, spin 1/2) and 0.42 eV for the O vacancy (4−).", "A self-trapped hole in the perfect crystal, which isn't counted here, costs nothing with the Fermi level perhaps 0.19 eV above the valence-band top, so by this method it pins the Fermi level there first."]}, "run_times": {"this_property": ["Our DFT code, r²SCAN single point (28 atoms, 24 k-points): 18 s on 4 vCPUs (AMD EPYC).", "Our DFT code, HSE06 single point with band energies (28 atoms, 36 k-points, bands at 1 k-point): 2.6 min on 16 vCPUs (AMD EPYC).", "Our DFT code, r²SCAN single point with band energies (28 atoms, 54 k-points, bands at 4 k-points): 30 s on 4 vCPUs (AMD EPYC).", "Our DFT code, r²SCAN DFPT Γ-point phonons, permittivity and Born charges with their ground state (28 atoms, 45 k-points, further k-points of its own for the field's response): 2.0 min on 16 vCPUs (AMD EPYC).", "pydefect, finite-size charge corrections, 159 runs: 2 to 4 s each on 4 vCPUs, summing to 5.9 min.", "Its runs, timed or not, include those on the perfect crystal, and any on an element, but not those behind its hull of competing phases."]}}